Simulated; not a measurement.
{"formula": "Cs4(O2)6Cl", "space_group": "Im-3", "property": "refractive index and optical absorption", "method": {"name": "r²SCAN by independent particles, moved to HSE06's gap, without excitons, local fields, phonons or spin–orbit coupling", "program": "dft", "known_error": "We have no test on magnets, and in our tests on 54 other crystals with direct gaps over 1.2 eV, it missed the refractive index measured below the gap by 3% on average."}, "notes": ["The onsets share the error of HSE06's gap. We have no test on such magnets, and in our tests on 44 magnetic insulators of 3d metals HSE06 missed the measured gap by 0.7 eV on average.", "The remaining notes are on the crystal's structure and ground state.", "r²SCAN can choose the wrong magnetic order, or give one to a crystal that really has none."], "caution": "Some of these results are doubtful; see the notes after them.", "structure": {"cell": {"a": 9.151}, "sites": [["Cs", "8c", 0.25, 0.25, 0.25], ["Cl", "2a", 0, 0, 0], ["O", "24g", 0, 0.1113, 0.4311]], "relaxed_in": "r²SCAN", "starting_structure": "a calculated one from the Alexandria database"}, "values": {"refractive_index_at_long_wavelengths": 1.93, "electronic_permittivity": 3.71, "refractive_index_at_589_nm": 1.43, "abbe_number": null, "onset_of_direct_absorption_at_1_per_μm_eV": 1.31, "onset_above_band_gap_eV": 0.0, "onset_of_direct_absorption_at_10_per_μm_eV": 1.49, "direct_absorption_at_589_nm_per_μm": 0, "efficiency_of_an_ideal_solar_cell_0.5_μm_thick_by_direct_absorption_percent": 22.0}, "ground_state": {"method": "r²SCAN", "program": "dft", "energy_above_hull_meV_per_atom": 56, "magnetic_order": "ferromagnetic", "kind_of_order_is_decided_in_this_method": false}, "notes_on_the_results": {"notes": ["Every transition is moved up by 0.70 eV, which makes the least direct gap 1.30 eV, as in HSE06. That is also its band gap.", "The transition across r²SCAN's least direct gap, at H, is weak: its Kane energy 2|p|²/m is 0.17 eV, as a mean over polarisations. Several states lie at each end, and the Kane energy is summed over those at one end. The first transition at that point whose mean Kane energy is 1 eV or more lies 2.78 eV higher.", "Up to 8 eV, the mean ε₂, smoothed by 0.1 eV, has 6 peaks, of which the lowest in energy and the most prominent are 5.5 at 1.6 eV, 11 at 3.9 eV, 4.2 at 6.5 eV and 3.1 at 7.0 eV.", "The index rises by 0.7784 from 656 to 486 nm, for an Abbe number of 0.6, which doesn't count, since the crystal absorbs at or near those wavelengths.", "Sunlight (AM1.5G) offers 35.8 mA/cm² above the band gap of 1.30 eV, of which a film 500 nm thick on a mirror, with no reflection at its front, absorbs 24.0. With only the radiative loss of a perfect absorber with that gap, a film's efficiency would be 22.0%. That is as uncertain as the absorption near the edge.", "The shift exceeds the gap that it corrects, so the strength of the absorption near the edge is uncertain. Where that absorption is strong, the index is uncertain too, even at long wavelengths. In a magnet one shift for all transitions is crude, and those within an ion's own shell, which colour many such crystals, are missing.", "The remaining notes are on the crystal's structure and ground state.", "The magnetic order is undecided, since the lowest states are too close to rank with confidence.", "Where a spin is spread over several atoms, as here, the gap in r²SCAN was typically about half of HSE06's in our tests."]}, "run_times": {"this_property": ["HSE06 single point with band energies (17 atoms, 3×3×3 k-mesh, bands at 3 k-points, spin-polarised): 34 s on 16 vCPUs (Intel Xeon).", "r²SCAN single point with independent-particle optics (17 atoms, 108 k-points, 131 bands, k·p interpolation between the k-points, spin-polarised): 78 s on 4 vCPUs (Intel Xeon).", "r²SCAN single point with independent-particle optics (17 atoms, 108 k-points, 1 k-point for the optics, 25 empty bands, spin-polarised): 58 s on 4 vCPUs (Intel Xeon).", "Together these used 18 vCPU-minutes."]}}